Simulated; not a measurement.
{"formula": "HfTi7N8", "space_group": "Fm-3m", "property": "relaxed structure and formation energy", "method": {"name": "r²SCAN", "program": "dft", "known_error": "On compounds other than oxides and halides in our tests, it missed measured formation enthalpies by 0.06 eV per atom and volumes by 1.6% on average. Its competing phases and elements may have used one too. Put on one zero, their energies agreed within 0.13 meV per atom in nine of ten, but about one magnetic run in fifty ended in another state."}, "notes": ["A learned potential took the relaxation's first steps, and DFT finished it. No distortion of lower symmetry was looked for, except any that an order of spins or orbitals brings, so the crystal may be unstable against one.", "The values with spin–orbit coupling rest on a further run, with no atom moved. All the others leave it out.", "The hull is built from a list of measured and predicted phases of these elements, in the same method. Most of those were relaxed by a learned potential and then loosely by DFT, which in a few left the potential's cell as it was.", "In our tests the cohesive energies of 22 transition metals missed by 0.4 eV per atom on average, and a compound carries its elements' errors in proportion.", "The states at the Fermi level are averaged over about 0.1 eV.", "A label such as Ti1 counts that element's sites, in the structure's order.", "The formation energy is relative to hcp Hf, ω-Ti (lower in r²SCAN than its usual form) and N₂ molecules.", "Our list of phases has no other structure of this formula, so none was compared."], "values": {"formation_energy_eV_per_atom": -1.921, "energy_above_hull_meV_per_atom": 19, "cohesive_energy_eV_per_atom": 6.76, "band_gap_eV": 0.0, "states_at_fermi_level_per_eV_per_atom": 0.43, "unenhanced_sommerfeld_coefficient_mJ_per_K2_per_mol_of_atoms": 1.01, "density_g_per_cm3": 6.64, "volume_Å3_per_atom": 9.78, "magnetic_order": "none", "formation_energy_with_spin_orbit_eV_per_atom": -1.92, "band_gap_with_spin_orbit_eV": 0.0, "states_at_fermi_level_with_spin_orbit_per_eV_per_atom": 0.43, "dimensions_of_bonding": 3, "is_polar": false, "nearest_neighbours_Å": {"Ti–N": 2.1, "Hf–N": 2.17}, "neighbours": {"Hf": "6 N at 2.17 Å and 12 Ti at 3.02 Å [HfN₆ octahedron]", "Ti1": "6 N at 2.10 Å and 12 Ti at 3.02 Å [TiN₆ octahedron]", "Ti2": "6 N at 2.14 Å, 2 Hf at 3.02 Å and 10 Ti at 3.02 Å [TiN₆ octahedron]", "N1": "6 Ti at 2.14 Å", "N2": "5 Ti (1 at 2.10 and 4 at 2.14 Å) and 1 Hf at 2.17 Å"}, "lowest_mixture_of_other_formulas": [{"formula": "TiN", "space_group": "Fm-3m", "share_of_atoms": 0.875, "formation_energy_eV_per_atom": -1.943, "structure_is_from": "the Materials Project"}, {"formula": "HfN", "space_group": "P6_3/mmc", "share_of_atoms": 0.125, "formation_energy_eV_per_atom": -1.918, "structure_is_from": "OQMD"}], "energy_above_that_mixture_meV_per_atom": 19}, "structure": {"cell": {"a": 8.554}, "sites": [["Hf", "4a", 0, 0, 0], ["Ti", "4b", 0.5, 0.5, 0.5], ["Ti", "24d", 0, 0.25, 0.25], ["N", "8c", 0.25, 0.25, 0.25], ["N", "24e", 0.254, 0, 0]], "relaxed_in": "r²SCAN", "before_relaxation": {"source": "an ordered model of a disordered alloy, made by putting other elements into a structure from the Materials Project or the Crystallography Open Database and relaxing it with the learned potential PET-OMat", "space_group": "Fm-3m", "cell": {"a": 8.592}, "sites": [["Hf", "4a", 0, 0, 0], ["Ti", "4b", 0.5, 0.5, 0.5], ["Ti", "24d", 0, 0.25, 0.25], ["N", "8c", 0.25, 0.25, 0.25], ["N", "24e", 0.2536, 0, 0]]}}, "notes_on_the_results": {"notes": ["The HfN in the mixture lies 39 meV per atom below a measured form, which is in space group Fm-3m (COD 1539063).", "No lower state came from starting with parallel spins. The first, coarse run had moments, which died in the relaxation."]}, "run_times": {"relaxation_and_ground_state": ["The learned potential PET-MAD, first guess at the structure, which DFT may not use (16 atoms): 11 s on 4 vCPUs (Intel Xeon).", "r²SCAN single point, 5 runs (16 atoms): from 6 s (6×6×6 k-mesh, light settings) to 14 s (11×11×11 k-mesh) on 4 vCPUs (AMD EPYC), summing to 46 s.", "r²SCAN relaxation, 2 runs (16 atoms, 6×6×6 k-mesh, spin-polarised, 5 steps): 8 s each on 16 vCPUs (AMD EPYC).", "r²SCAN single point with band energies (16 atoms, 7×7×7 k-mesh, bands at 68 k-points): 12 s on 4 vCPUs (AMD EPYC).", "r²SCAN single point with density of states (16 atoms, 5×5×5 k-mesh, 10×10×10 k-mesh for the density of states): 7 s on 4 vCPUs (AMD EPYC).", "r²SCAN+SOC single point with density of states (16 atoms, 5×5×5 k-mesh, 10×10×10 k-mesh for the density of states): 11 s on 16 vCPUs (AMD EPYC).", "Together these used 12 vCPU-minutes."]}}